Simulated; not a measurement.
{"formula": "Cu2SiO3", "space_group": "Cmc2_1", "property": "band gap under pressure", "method": {"name": "r²SCAN, from cells of slightly less and more volume with the shape and atoms relaxed, at 0 K", "program": "dft", "known_error": "In our tests of r²SCAN on nine mostly stiff crystals without moments, the gap's dE/d ln V was on average 1.0 eV from the measured one and its dE/dP 7 meV per GPa, though a soft crystal's error per GPa can be many times that."}, "notes": ["The remaining notes are on the crystal's structure and ground state.", "r²SCAN binds monovalent Cu in oxides too weakly against divalent Cu and the metal, by about 0.1 eV for each Cu atom in our test against measurement. So it makes Cu₂O unstable against CuO and Cu, though the real one is stable.", "r²SCAN puts Cu's and Ag's filled d levels too high, so such a compound's gap is typically 0.8 to 1.5 eV too narrow, and can close."], "caution": "Some of these results are doubtful; see the notes after them.", "structure": {"cell": {"a": 10.842, "b": 5.227, "c": 5.051}, "sites": [["Cu", "8b", 0.2375, 0.0981, 0], ["Si", "4a", 0, 0.33, 0.5555], ["O", "4a", 0, 0.4152, 0.8668], ["O", "8b", 0.126, 0.1753, 0.4935]], "relaxed_in": "r²SCAN", "starting_structure": "a calculated one from the Open Quantum Materials Database"}, "values": {"gap_slope_with_pressure_meV_per_GPa": -1.8, "gap_slope_with_log_volume_eV": 0.1, "least_direct_gap_slope_with_log_volume_eV": null, "hydrostatic_bulk_modulus_GPa": 53.3}, "ground_state": {"method": "r²SCAN", "program": "dft", "energy_above_hull_meV_per_atom": 149, "band_gap_eV": 1.64, "magnetic_order": "none"}, "notes_on_the_results": {"notes": ["With 2% less and more volume (steps of 0.02 in ln V), and the shape and atoms relaxed, the pressure changes by +1.13 and −1.00 GPa, which is a bulk modulus of 53.3 GPa. Each 1% of volume changes a by −0.03%, b by 0.44% and c by 0.59%.", "The r²SCAN gap changes by −2 meV when squeezed and by +2 meV when stretched, so dE/d ln V is 0.10 eV and dE/dP is −1.8 meV per GPa.", "The least direct gap changes by +17 meV when squeezed and by −25 meV when stretched. Those make no single slope. The squeezed side alone gives a dE/d ln V of −0.84 eV and the stretched side −1.25, and neither counts as a result.", "A slope of under 1 eV in the volume is within the method's error, so even its sign is unsure.", "The remaining notes are on the crystal's structure and ground state.", "The crystal's relaxation moved far from the starting structure."]}, "run_times": {"this_property": ["r²SCAN relaxation in a fixed cell, 6 runs (12 atoms, 256 k-points): from 10 s (1 step) to 20 s (4 steps) on 16 vCPUs (AMD EPYC), summing to 86 s.", "r²SCAN single point with band energies, 3 runs (12 atoms, bands at 33 k-points): from 12 s (72 k-points) to 15 s (96 k-points) on 4 vCPUs (AMD EPYC), summing to 40 s.", "Together these used 26 vCPU-minutes."]}}